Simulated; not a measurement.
{"formula": "Y2Sc4Si3O2", "space_group": "I4/mmm", "property": "electric field gradients and quadrupole couplings", "method": {"name": "r²SCAN", "program": "dft", "known_error": "In our tests on 74 crystals, none a known magnet or with a U, 83 quadrupole couplings lay typically 10% from the measured ones, but small ones can be far off, and in four salts with nearly degenerate d orbitals Fe's Mössbauer splittings were mostly 1.6 to 3 times too large."}, "notes": ["The gradients are for atoms at rest. Vzz is the tensor's principal value of largest size. A coupling is the size of eQVzz/h, for the isotope's tabulated quadrupole moment Q (Stone, IAEA, INDC(NDS)-0833, 2021). A site's number counts its element's sites in the structure's order.", "The gradients are those of the magnetic state, whose order, uneven filling of the orbitals or slight distortion can give a site a gradient or an asymmetry that the structure's symmetry forbids. Where it makes a site's atoms differ, the largest is given. An NQR line leaves out the hyperfine field of that order, which would split it."], "caution": "The crystal's structure or ground state is in some doubt; see the notes after the results.", "values": {"sites": {"Y": {"Vzz_1e21_V_per_m2": -4.51, "asymmetry": 0.0}, "Sc": {"Vzz_1e21_V_per_m2": -2.93, "asymmetry": 0.22, "Vzz_axis": "at right angles to c (towards a neighbouring O)", "isotope": "45Sc", "quadrupole_coupling_size_MHz": 15.6, "highest_NQR_line_MHz": 3.32}, "Si1": {"Vzz_1e21_V_per_m2": 0.41, "asymmetry": 0.0}, "Si2": {"Vzz_1e21_V_per_m2": -0.26, "asymmetry": 0.0}, "O": {"Vzz_1e21_V_per_m2": -0.19, "asymmetry": 0.0, "isotope": "17O", "quadrupole_coupling_size_MHz": 0.119, "highest_NQR_line_MHz": 0.036}}}, "structure": {"cell": {"a": 4.245, "c": 22.731}, "sites": [["Y", "4e", 0, 0, 0.3047], ["Sc", "8g", 0, 0.5, 0.0786], ["Si", "2a", 0, 0, 0], ["Si", "4e", 0, 0, 0.1705], ["O", "4e", 0, 0, 0.4102]], "relaxed_in": "r²SCAN", "starting_structure": "a calculated one from the Alexandria database"}, "ground_state": {"method": "r²SCAN", "program": "dft", "energy_above_hull_meV_per_atom": 23, "magnetic_order": "ferromagnetic", "kind_of_order_is_decided_in_this_method": false}, "notes_on_the_results": {"notes": ["At Y, Si1, Si2 and O, a coarser mesh of k-points may change the gradient by up to a quarter, or by 0.04 × 10²¹ V/m² where it is small.", "The remaining notes are on the crystal's structure and ground state.", "The magnetic order is undecided, since no order with opposed spins was tried. DFT often gives a metal weak moments that the real one lacks, so this one's may not be real."]}, "run_times": {"this_property": ["r²SCAN single point with electric field gradients, 2 runs (11 atoms, spin-polarised): 21 s (512 k-points) and 30 s (1,125 k-points) on 16 vCPUs (AMD EPYC)."]}}